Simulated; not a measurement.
{"material": "amorphous SiO₂/largely crystalline HfO₂ with an oxide layer of 50% Ac and 50% Ge", "family": "dipole layers between amorphous silica and largely crystalline hafnia", "design": {"dopant": "Ge", "codopant": "Ac", "share": 50}, "added_cations_1e14_per_cm2": {"Ac": 3.63, "Ge": 3.63}, "method": "Learned potentials made this structure. NEP89 quenched the two films, and PET-MAD relaxed them, and then, with every mass set to 25 u, melted the middle of the stack at 5000 K, held it at 3200 K for 4.5 ps, cooled it to 1400 K in 9 ps and then to 100 K, and relaxed it. r²SCAN at 500 eV (PAW, Γ point, dipole correction) then relaxed it for up to 12 steps, towards 0.12 eV/Å. Atoms tagged 0 stayed where the potentials put them, and those tagged 2 moved as one body. The undoped stacks' and crystalline oxides' values were calculated beforehand in the DFT code, with the same PAW files. A threshold shift is the vacuum step of a blank, which is the same stack with a layer of HfO₂, less this stack's.", "check_against_measurements": "This method missed its check: for six elements, differences between mean shifts were 0.32 V off, where 0.25 was allowed and predicting no change gives 0.44. That supports a large change's direction, and not its size. The other quantities are unchecked. No measured shift was compared for Ac. No measured shift was compared for Ge.", "limits": "There is no silicon channel, gate metal or fixed charge, and the layer was put at the interface by hand. The potentials have no explicit long-range electrostatics. PET-MAD's energies favour large dipoles more than r²SCAN's do, so it probably exaggerates differences between layers. The slab's free faces can set its gap. The melt's height is fixed by an assumed volume for each oxide, which the added thickness mostly repeats.", "note": "This is one small glass. Its step scatters from glass to glass by 0.6 to 1.2 V, depending on the layer, so only the mean of many is a prediction. A state's shares are as the DFT code divides it among the atoms, and another division would give other shares.", "zero_of_the_shifts": "The blank only adds HfO₂ to HfO₂, which should shift nothing, yet its vacuum step lies 0.26 ± 0.05 V from that of the stack with no layer, for an unknown cause. So the zero of these shifts is unsure by about that much, and those from the blank were mostly more negative than the measured ones.", "threshold_shift_of_all_cells_V": {"mean": -0.442, "standard_error": 0.082, "cells": 124, "mean_from_the_stack_with_no_layer": -0.177}, "r2SCAN": {"vacuum_step_hafnia_less_silica_eV": -0.551, "slab_gap_eV": 2.145, "highest_filled_state_shares": {"Si": 0.01, "O": 0.96, "Hf": 0.02, "Ge": 0.01, "Ac": 0.0}, "lowest_empty_state_shares": {"Si": 0.05, "O": 0.53, "Hf": 0.0, "Ge": 0.41, "Ac": 0.01}, "threshold_shift_V": -0.07, "largest_force_left_eV_per_angstrom": 0.034, "dopants": {"Ac": {"effective_coordination_number": 6.58, "oxygen_bond_angstrom": 2.59, "share_of_its_oxygens_on_Si": 0.48, "share_of_its_oxygens_on_Hf": 0.7}, "Ge": {"effective_coordination_number": 3.93, "oxygen_bond_angstrom": 1.755, "share_of_its_oxygens_on_Si": 0.56, "share_of_its_oxygens_on_Hf": 0.44}}, "Si_O_Si_bridges": 38, "oxygens_on_one_Si": 20, "O_O_bonds": 0}, "structure_from_the_learned_potentials": {"cell_angstrom": [10.5, 10.5, 30.0], "elements": "Si O O Si Si O O O O Si O O O Si O Si O Si O O O O Si O Si Si Si Si O O Si O O O Si Si Si Si O O O O Si O O O Si O O O O O O O O Si O O O O O O O O O Si O Si O Si O Si O O O Hf O O Hf O Hf Hf Hf O O Hf Hf O Hf O O O Hf O Hf O O O O O Hf Hf O O Hf O Hf O O O O O O Hf Hf O O Hf O O O O O Hf O Hf O O O Hf O Hf O O O Hf Hf O O Hf O O O O O Ge Ge Ge O O O O Ac Ac Ge O O O O O O Ac O Ac O O", "tags": "0111101011101010110111000111001100110100100001010011111111011110001000012122112121212112222112111121222122111121111221221211222222122112121121211111111111111111111111", "positions_angstrom": [[6.169, 8.598, 8.666], [4.331, 4.305, 13.242], [9.891, 3.248, 9.77], [1.874, 1.973, 12.744], [6.785, 9.126, 14.224], [3.147, 6.063, 6.907], [5.088, 6.422, 11.832], [7.966, 6.501, 6.164], [5.576, 8.275, 10.148], [10.194, 6.644, 14.998], [1.094, 5.758, 14.903], [3.481, 0.656, 8.327], [9.927, 5.091, 11.668], [1.668, 5.991, 7.597], [4.047, 8.86, 12.281], [1.436, 3.488, 6.298], [3.26, 2.279, 11.992], [4.07, 2.679, 10.667], [7.749, 8.847, 8.857], [1.258, 5.361, 17.519], [4.955, 1.307, 10.338], [2.47, 9.0, 10.097], [9.06, 3.06, 6.644], [9.16, 4.525, 7.288], [2.323, 1.757, 8.514], [9.807, 3.522, 11.352], [9.937, 6.686, 11.91], [1.31, 7.885, 9.965], [2.502, 4.258, 5.285], [5.231, 5.897, 5.507], [9.011, 8.023, 9.437], [8.46, 2.822, 11.914], [0.892, 1.212, 9.036], [1.892, 6.64, 9.077], [5.349, 7.996, 11.734], [2.087, 5.703, 16.181], [6.396, 6.218, 6.651], [5.751, 1.152, 14.968], [6.425, 4.864, 7.588], [9.197, 1.808, 7.677], [5.479, 10.051, 14.653], [5.918, 7.503, 7.506], [6.14, 3.351, 7.011], [2.119, 2.193, 6.962], [5.834, 2.175, 8.081], [2.978, 2.89, 9.485], [3.899, 4.96, 5.934], [3.484, 8.693, 18.796], [10.445, 3.09, 5.703], [4.702, 3.563, 6.262], [6.808, 1.045, 16.256], [1.699, 0.297, 12.36], [0.879, 7.293, 11.424], [0.55, 2.625, 12.016], [6.536, 8.483, 12.731], [5.353, 4.862, 12.126], [4.99, 3.983, 10.79], [9.134, 0.723, 10.176], [7.493, 2.953, 6.128], [9.709, 7.003, 13.469], [8.831, 7.51, 10.998], [0.002, 8.691, 9.399], [3.129, 4.461, 16.077], [9.209, 6.753, 8.495], [0.376, 6.528, 6.676], [5.028, 0.92, 8.745], [2.791, 7.174, 16.449], [9.854, 1.72, 9.159], [5.696, 10.062, 8.245], [9.309, 6.097, 7.046], [1.32, 4.409, 7.658], [3.77, 7.532, 17.659], [7.383, 10.14, 22.898], [2.154, 8.848, 21.035], [2.129, 2.405, 24.663], [5.633, 3.776, 23.188], [3.907, 3.761, 19.106], [5.536, 1.124, 20.412], [3.885, 6.36, 24.291], [2.12, 3.615, 21.091], [2.133, 3.775, 23.19], [4.894, 4.132, 15.066], [9.132, 9.026, 23.19], [5.654, 3.612, 21.048], [5.636, 5.215, 24.714], [7.259, 2.302, 20.514], [0.51, 7.354, 20.617], [7.381, 7.614, 22.706], [0.385, 6.362, 24.291], [0.38, 7.614, 22.706], [9.133, 7.656, 24.664], [5.444, 6.294, 20.717], [1.975, 10.162, 19.36], [5.634, 10.465, 24.713], [2.098, 4.846, 19.35], [4.507, 2.03, 15.534], [0.092, 5.65, 19.799], [9.151, 3.105, 20.939], [2.13, 7.655, 24.666], [8.9, 2.257, 14.19], [2.132, 9.026, 23.192], [7.384, 6.361, 24.29], [3.878, 7.614, 22.707], [9.265, 9.96, 17.141], [0.383, 1.112, 24.288], [0.383, 10.139, 22.9], [0.513, 2.286, 20.591], [2.313, 6.322, 20.759], [3.467, 0.984, 18.698], [1.646, 10.214, 17.205], [0.379, 2.363, 22.704], [5.151, 6.118, 15.069], [3.896, 6.256, 18.672], [8.821, 1.224, 15.87], [7.203, 7.468, 20.594], [9.133, 10.464, 24.714], [3.876, 2.363, 22.704], [5.757, 4.884, 19.264], [0.384, 4.89, 22.901], [2.134, 10.464, 24.714], [1.034, 3.142, 18.872], [5.63, 2.406, 24.659], [7.916, 0.718, 19.432], [3.907, 7.574, 20.623], [2.136, 5.213, 24.715], [3.883, 1.112, 24.289], [9.13, 2.406, 24.66], [3.883, 4.89, 22.9], [5.63, 7.656, 24.662], [9.133, 3.777, 23.188], [7.005, 3.332, 18.825], [7.384, 1.113, 24.287], [3.882, 10.139, 22.9], [2.21, 1.051, 20.868], [6.513, 5.649, 17.42], [5.632, 9.027, 23.189], [3.864, 2.211, 20.469], [7.378, 2.366, 22.703], [9.131, 5.924, 15.916], [9.14, 9.669, 19.16], [9.134, 5.215, 24.714], [9.131, 8.486, 20.98], [7.384, 4.892, 22.898], [5.56, 8.8, 21.009], [6.869, 4.621, 12.614], [7.484, 3.163, 13.514], [6.198, 6.852, 16.199], [0.297, 9.588, 16.288], [0.11, 0.557, 19.615], [8.075, 10.073, 14.163], [7.672, 5.763, 19.78], [0.266, 8.02, 15.649], [9.446, 0.403, 12.453], [5.751, 10.385, 18.356], [3.025, 9.985, 11.429], [7.425, 8.568, 18.928], [0.458, 8.558, 19.018], [6.871, 3.749, 15.118], [9.797, 2.518, 16.896], [7.175, 8.009, 15.349], [6.298, 1.775, 13.531], [9.109, 4.683, 17.934], [1.888, 2.276, 14.266], [1.897, 2.178, 16.577], [0.056, 0.32, 15.061], [5.192, 8.066, 17.109]]}, "structure_after_r2SCAN": {"cell_angstrom": [10.5, 10.5, 30.0], "elements": "Si O O Si Si O O O O Si O O O Si O Si O Si O O O O Si O Si Si Si Si O O Si O O O Si Si Si Si O O O O Si O O O Si O O O O O O O O Si O O O O O O O O O Si O Si O Si O Si O O O Hf O O Hf O Hf Hf Hf O O Hf Hf O Hf O O O Hf O Hf O O O O O Hf Hf O O Hf O Hf O O O O O O Hf Hf O O Hf O O O O O Hf O Hf O O O Hf O Hf O O O Hf Hf O O Hf O O O O O Ge Ge Ge O O O O Ac Ac Ge O O O O O O Ac O Ac O O", "tags": "0111101011101010110111000111001100110100100001010011111111011110001000012122112121212112222112111121222122111121111221221211222222122112121121211111111111111111111111", "positions_angstrom": [[6.169, 8.598, 8.666], [4.266, 4.354, 13.257], [9.891, 3.258, 9.746], [1.861, 2.056, 12.776], [6.674, 9.209, 14.279], [3.147, 6.063, 6.907], [4.989, 6.468, 11.818], [7.966, 6.501, 6.164], [5.568, 8.307, 10.159], [10.097, 6.789, 15.02], [0.988, 5.898, 14.941], [3.481, 0.656, 8.327], [10.022, 5.139, 11.591], [1.668, 5.991, 7.597], [4.058, 8.949, 12.32], [1.436, 3.488, 6.298], [3.25, 2.184, 11.983], [4.071, 2.655, 10.682], [7.749, 8.847, 8.857], [1.104, 5.336, 17.539], [4.964, 1.309, 10.329], [2.42, 9.047, 10.141], [9.06, 3.06, 6.644], [9.16, 4.525, 7.288], [2.323, 1.757, 8.514], [9.82, 3.565, 11.325], [9.931, 6.71, 11.914], [1.276, 7.883, 9.939], [2.502, 4.258, 5.285], [5.231, 5.897, 5.507], [9.009, 8.029, 9.426], [8.475, 2.939, 11.946], [0.892, 1.212, 9.036], [1.892, 6.64, 9.077], [5.347, 8.02, 11.743], [1.943, 5.788, 16.242], [6.396, 6.218, 6.651], [5.656, 1.264, 14.958], [6.425, 4.864, 7.588], [9.197, 1.808, 7.677], [5.368, 10.166, 14.615], [5.918, 7.503, 7.506], [6.14, 3.351, 7.011], [2.119, 2.193, 6.962], [5.834, 2.175, 8.081], [2.98, 2.88, 9.492], [3.899, 4.96, 5.934], [3.283, 8.816, 18.88], [10.445, 3.09, 5.703], [4.702, 3.563, 6.262], [6.673, 1.153, 16.266], [1.632, 0.293, 12.448], [0.881, 7.386, 11.446], [0.567, 2.65, 11.975], [6.48, 8.534, 12.768], [5.282, 4.904, 12.141], [4.933, 3.993, 10.82], [9.138, 0.736, 10.185], [7.493, 2.953, 6.128], [9.622, 6.996, 13.447], [8.839, 7.514, 10.974], [0.005, 8.688, 9.334], [3.014, 4.58, 16.099], [9.209, 6.753, 8.495], [0.376, 6.528, 6.676], [5.028, 0.92, 8.745], [2.569, 7.279, 16.562], [9.854, 1.72, 9.159], [5.696, 10.062, 8.245], [9.309, 6.097, 7.046], [1.32, 4.409, 7.658], [3.564, 7.648, 17.758], [7.167, 10.24, 22.985], [1.939, 8.957, 21.12], [1.913, 2.505, 24.751], [5.417, 3.876, 23.276], [3.684, 3.869, 19.18], [5.315, 1.252, 20.503], [3.669, 6.46, 24.378], [1.902, 3.724, 21.179], [1.917, 3.875, 23.278], [4.78, 4.258, 15.115], [8.916, 9.126, 23.278], [5.444, 3.73, 21.133], [5.42, 5.314, 24.802], [7.05, 2.413, 20.594], [0.307, 7.477, 20.704], [7.166, 7.714, 22.794], [0.169, 6.461, 24.378], [0.164, 7.713, 22.794], [8.917, 7.756, 24.751], [5.232, 6.403, 20.796], [1.758, 10.274, 19.454], [5.419, 10.565, 24.801], [1.873, 4.954, 19.45], [4.419, 2.157, 15.504], [-0.096, 5.789, 19.841], [8.934, 3.214, 21.034], [1.914, 7.755, 24.753], [8.799, 2.403, 14.272], [1.916, 9.125, 23.28], [7.169, 6.461, 24.378], [3.662, 7.713, 22.795], [9.113, 10.042, 17.186], [0.167, 1.212, 24.376], [0.167, 10.239, 22.988], [0.288, 2.38, 20.68], [2.101, 6.433, 20.853], [3.231, 1.121, 18.782], [1.467, 10.308, 17.297], [0.163, 2.463, 22.792], [4.954, 6.265, 15.036], [3.68, 6.374, 18.764], [8.69, 1.34, 15.96], [6.982, 7.593, 20.671], [8.917, 10.564, 24.802], [3.66, 2.463, 22.792], [5.543, 4.99, 19.341], [0.169, 4.99, 22.989], [1.918, 10.564, 24.802], [0.809, 3.243, 18.98], [5.414, 2.506, 24.747], [7.708, 0.817, 19.517], [3.698, 7.676, 20.713], [1.92, 5.313, 24.803], [3.667, 1.212, 24.376], [8.914, 2.506, 24.747], [3.667, 4.989, 22.988], [5.415, 7.756, 24.75], [8.917, 3.877, 23.276], [6.791, 3.436, 18.91], [7.168, 1.212, 24.374], [3.666, 10.239, 22.988], [1.993, 1.156, 20.966], [6.214, 5.695, 17.416], [5.416, 9.127, 23.277], [3.642, 2.326, 20.555], [7.162, 2.465, 22.791], [9.041, 6.158, 15.998], [8.933, 9.768, 19.22], [8.918, 5.315, 24.802], [8.918, 8.595, 21.052], [7.168, 4.992, 22.986], [5.341, 8.909, 21.091], [6.817, 4.709, 12.576], [7.409, 3.298, 13.562], [5.958, 6.96, 16.238], [0.152, 9.718, 16.324], [-0.111, 0.653, 19.711], [7.979, 10.13, 14.257], [7.436, 5.905, 19.81], [0.169, 8.259, 15.444], [9.285, 0.574, 12.56], [5.528, 10.514, 18.443], [2.719, 9.727, 11.679], [7.213, 8.688, 19.0], [0.254, 8.659, 19.095], [6.757, 3.931, 15.114], [9.627, 2.623, 16.996], [6.985, 8.095, 15.415], [6.264, 1.874, 13.534], [8.911, 4.803, 18.009], [1.845, 2.361, 14.284], [1.735, 2.32, 16.698], [-0.049, 0.521, 15.157], [4.976, 8.169, 17.164]]}, "run_times": ["melt and quench of 2 cells with the learned potential PET-MAD, 64 runs (166 atoms): 2,563 to 6,130 s each on 4 vCPUs (AMD EPYC, Intel Xeon).", "r²SCAN relaxation, 128 runs (166 atoms): 280 to 3,673 s each on 16 vCPUs (AMD EPYC, Intel Xeon).", "HSE06 single point, 4 runs (166 atoms): 729 to 1,142 s each on 16 vCPUs (AMD EPYC)."]}